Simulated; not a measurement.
{"formula": "YTiSi2O7", "space_group": "C2", "property": "orbital make-up of the electronic states", "method": {"name": "r²SCAN+U (U = 1.4 eV on Ti), with Löwdin's projections of the states", "program": "our DFT code", "known_error": "In our tests on eleven compounds of Cr to Ni, VASP's U, which acts on other orbitals than our DFT code's, gave the d states 1 to 9 points more of the valence edge, in one made the lowest empty state another band's, and moved the d states' centre up by up to 0.4 eV and the anion's p down by up to 0.6 in the five where those were compared, while another choice of orbitals often changes a share by 10 to 60% of itself."}, "notes": ["Our DFT code projects the states on free atoms' orbitals, made orthogonal by Löwdin's method, and our own script averages over energy, so counts and shares are approximate.", "A shell's centre is the mean energy of the middle 80% of its filled states, over all its element's atoms, and its marks are the means around their 10% and 90% points. Its count includes its share of the bonds, so a formally empty shell has one too.", "What a shell has below the lowest energy that is counted, as in the 2s bands of N, O and F, is left out, so its count can be short.", "Energies are from the valence-band top, and states are counted down to −12 eV. A shell may have gaps between its marks, so its centre is a mean and needn't be a level. Weight in a distant band can pull a mark far out, and the centre too.", "The U lowers the filled states of the shell that it acts on and raises the empty ones, so these figures depend on its size.", "The shares of the highest filled and the lowest empty state are means over any states that are degenerate with them. Those within 0.3 eV can differ, since a flatter band nearby can outweigh that state.", "The rest of the states lies in shells that aren't named, such as most elements' outer s, or in no orbital, as between the atoms. Most metals' empty p shells aren't projected on, so their neighbours' counts and shares take in part of that weight.", "The d shell of Y is wide enough to take in part of the neighbours' states, so its weight in the filled states can be too high.", "The remaining notes are on the crystal's structure and ground state.", "r²SCAN+U can choose the wrong magnetic order, or give one to a crystal that really has none.", "A U can give moments to a compound with one d electron that really has none, as it does the metal SrVO₃, and VO₂, whose ions really pair."], "caution": "The crystal's structure or ground state is in some doubt; see the notes after the results.", "structure": {"cell": {"a": 6.653, "b": 8.604, "c": 4.641, "beta": 100.57}, "sites": [["Y", "2a", 0, 0, 0], ["Ti", "2a", 0, 0.614, 0], ["Si", "4c", 0.2206, 0.293, 0.4142], ["O", "2b", 0, 0.2433, 0.5], ["O", "4c", 0.1187, 0.8003, 0.2797], ["O", "4c", 0.2104, 0.453, 0.228], ["O", "4c", 0.2354, 0.6463, 0.791]], "relaxed_in": "r²SCAN+U (U = 1.4 eV on Ti)", "starting_structure": "a calculated one from the Alexandria database"}, "values": {"filled_shells": {"Y 4d": {"electrons_per_atom": 1.1, "centre_eV": -5.38, "lower_mark_eV": -7.6, "upper_mark_eV": -3.4}, "Ti 3d": {"electrons_per_atom": 2.0, "centre_eV": -3.06, "lower_mark_eV": -7.0, "upper_mark_eV": 0.0}, "Si 3p": {"electrons_per_atom": 0.9, "centre_eV": -6.62, "lower_mark_eV": -8.5, "upper_mark_eV": -4.7}, "O 2p": {"electrons_per_atom": 5.1, "centre_eV": -4.95, "lower_mark_eV": -7.8, "upper_mark_eV": -3.0}}, "shares_within_0.3_eV_of_the_valence_band_top_percent": {"Ti 3d": 83, "O 2p": 14, "Y 4d": 1, "Si 3p": 1, "the rest": 2}, "shares_within_0.3_eV_of_the_conduction_band_bottom_percent": {"Ti 3d": 87, "O 2p": 8, "Y 4d": 1, "Si 3p": 1, "the rest": 3}, "shares_of_the_highest_filled_state_percent": {"Ti 3d": 82, "O 2p": 15, "Si 3p": 1, "Y 4d": 1, "the rest": 2}, "shares_of_the_lowest_empty_state_percent": {"Ti 3d": 88, "O 2p": 5, "Si 3p": 1, "Y 4d": 1, "the rest": 4}, "other_spins_edge_below_the_valence_band_top_eV": 2.56, "other_spins_edge_above_the_conduction_band_bottom_eV": 0.62, "top_and_bottom_have_opposite_spins": false}, "ground_state": {"method": "r²SCAN+U", "program": "our DFT code", "energy_above_hull_meV_per_atom": 0, "magnetic_order": "ferromagnetic", "kind_of_order_is_decided_in_this_method": false}, "notes_on_the_results": {"notes": ["The remaining notes are on the crystal's structure and ground state.", "The magnetic order is undecided, since the lowest states are too close to rank with confidence.", "The gap depends on the order: in r²SCAN+U and on the same k-points, another state, with opposed spins and no net moment, has a gap that is 0.08 eV wider.", "The electrons with a U may settle in several states, and this is the lowest that a search found in this cell."]}, "run_times": {"this_property": ["Our DFT code, r²SCAN+U single point with density of states (11 atoms, 150 k-points, 1,452-point k-mesh for the density of states, spin-polarised): 64 s on 16 vCPUs (AMD EPYC)."]}}